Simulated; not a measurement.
{"formula": "Ca2Pd8As", "space_group": "Amm2", "property": "Bader charges", "method": {"name": "r²SCAN, with Bader's analysis of the density", "program": "our DFT code", "known_error": "In our tests on over 100 crystals, our DFT code's and VASP's mean charges of an element differed by 0.01 e in the median, and by about 0.3 e at most, in perchlorates, where our DFT code's match a calculation with all the electrons."}, "notes": ["Sites are numbered by element in the order of the structure's list, and are given only where an element's atoms differ by 0.05 e or more.", "A Bader charge is not an oxidation state: in a salt it's usually smaller, and in an alloy it also counts how the atoms share the space.", "Our own script averages the atoms' charges, and gives any maximum of the density on a bond between two like atoms of a non-metal or metalloid to those atoms.", "Electrons between the atoms, as in an electride, count as an atom's unless the density has a maximum there."], "structure": {"cell": {"a": 4.332, "b": 17.491, "c": 5.331}, "sites": [["Ca", "4d", 0, 0.1232, 0], ["Pd", "2a", 0, 0, 0.4945], ["Pd", "2b", 0.5, 0, 0.1537], ["Pd", "4d", 0, 0.2058, 0.4982], ["Pd", "4e", 0.5, 0.1149, 0.49], ["Pd", "4e", 0.5, 0.2498, 0.7464], ["As", "2b", 0.5, 0, 0.7196]], "relaxed_in": "r²SCAN", "starting_structure": "a calculated one, made by putting other elements into a structure from the Materials Project or the Crystallography Open Database and relaxing it with the learned potential PET-OMat"}, "values": {"mean_charges_e": {"Ca": 1.47, "Pd": -0.36, "As": -0.03}, "charges_of_unlike_sites_e": {"Pd1": -0.29, "Pd2": -0.56, "Pd3": -0.38, "Pd4": -0.32, "Pd5": -0.33}, "mean_basin_volumes_Å3": {"Ca": 13.9, "Pd": 19.5, "As": 18.1}}, "ground_state": {"method": "r²SCAN", "program": "our DFT code", "energy_above_hull_meV_per_atom": 40, "magnetic_order": "none"}, "run_times": {"this_property": ["Our DFT code, r²SCAN single point with Bader charges (11 atoms, 448 k-points): 76 s on 4 vCPUs (AMD EPYC)."]}}